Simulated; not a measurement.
{"formula": "Cr2Pd8Ge", "space_group": "Immm", "property": "Bader charges", "method": {"name": "r²SCAN, with Bader's analysis of the density", "program": "our DFT code", "known_error": "In our tests on over 100 crystals, our DFT code's and VASP's mean charges of an element differed by 0.01 e in the median, and by about 0.3 e at most, in perchlorates, where our DFT code's match a calculation with all the electrons."}, "notes": ["Sites are numbered by element in the order of the structure's list, and are given only where an element's atoms differ by 0.05 e or more.", "A Bader charge is not an oxidation state: in a salt it's usually smaller, and in an alloy it also counts how the atoms share the space.", "Our own script averages the atoms' charges, and gives any maximum of the density on a bond between two like atoms of a non-metal or metalloid to those atoms.", "Electrons between the atoms, as in an electride, count as an atom's unless the density has a maximum there.", "The remaining notes are on the crystal's structure and ground state.", "r²SCAN puts the magnetic metals Cr, Fe and Co too low in energy beside many of their compounds, so one that has been made can seem unstable, most of all where that element is among its competing phases.", "A non-collinear magnetic order, of which none was calculated, may be lower.", "r²SCAN can give a metal moments that are too large, or that the real one lacks, and can choose the wrong order."], "caution": "The crystal's structure or ground state is in some doubt; see the notes after the results.", "structure": {"cell": {"a": 4.443, "b": 5.695, "c": 13.286}, "sites": [["Cr", "4i", 0, 0, 0.1882], ["Pd", "4g", 0, 0.2429, 0], ["Pd", "4j", 0.5, 0, 0.3179], ["Pd", "8l", 0, 0.263, 0.3605], ["Ge", "2c", 0.5, 0.5, 0]], "relaxed_in": "r²SCAN", "starting_structure": "a calculated one from the Alexandria database"}, "values": {"mean_charges_e": {"Cr": 0.99, "Pd": -0.32, "Ge": 0.62}, "charges_of_unlike_sites_e": {"Pd1": -0.24, "Pd2": -0.31, "Pd3": -0.37}, "mean_basin_volumes_Å3": {"Cr": 10.9, "Pd": 16.8, "Ge": 12.0}}, "ground_state": {"method": "r²SCAN", "program": "our DFT code", "energy_above_hull_meV_per_atom": 67, "magnetic_order": "antiferromagnetic"}, "notes_on_the_results": {"notes": ["The remaining notes are on the crystal's structure and ground state.", "In its magnetic order, a distortion shifts atoms by up to 0.01 Å, which is averaged out in the structure that is given."]}, "run_times": {"this_property": ["Our DFT code, r²SCAN single point with Bader charges (44 atoms, 144 k-points, spin-polarised): 18 min on 16 vCPUs (Intel Xeon)."]}}